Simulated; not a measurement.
{"formula": "Ir3Si", "space_group": "I4/mcm", "property": "phonon-limited electrical resistivity", "method": {"name": "Harmonic phonons and their coupling to the electrons by linear response in r²SCAN, without spin–orbit coupling, and then the Boltzmann equation, whose result our own script scales to the converged plasma energy", "program": "dft", "known_error": "In our tests it gave 0.35 to 1.6 times the measured resistivities of 37 compounds, and typically 0.85 times."}, "notes": ["The mesh of phonons stands for a supercell 13 Å wide. The electrons' smearing of 0.4 eV, with which the phonons were calculated, can hide a weak charge-density wave. For the sums over the Fermi surface, the phonons and their coupling were interpolated onto a much denser mesh.", "The resistivity that is given without an axis is the inverse of the conductivity's mean over directions, the mean free path is a mean too, and the plasma energy a root mean square.", "In our tests on 20 superconductors, λ in r²SCAN was typically 1.5 times the value inferred from experiment."], "caution": "Some of these results are doubtful; see the notes after them.", "structure": {"cell": {"a": 5.244, "c": 7.978}, "sites": [["Ir", "4a", 0, 0, 0.25], ["Ir", "8h", 0.184, 0.684, 0], ["Si", "4b", 0, 0.5, 0.25]], "relaxed_in": "r²SCAN", "starting_structure": "a calculated one from the Materials Project"}, "values": {"resistivity_300K_microohm_cm": 79, "resistivity_by_axis_300K_microohm_cm": {"a": 88, "c": 65}, "resistivity_rise_300K_percent_per_K": 0.36, "resistivity_77K_microohm_cm": 12, "resistivity_of_8nm_wire_along_best_of_three_axes_300K_microohm_cm": 82, "current_weighted_mean_free_path_300K_nm": 3.0, "drude_lifetime_300K_fs": 9.3, "electronic_thermal_conductivity_by_wiedemann_franz_300K_W_per_m_K": 9.3, "plasma_energy_eV": 2.6, "plasma_energy_by_axis_eV": {"a": 2.5, "c": 2.8}, "root_mean_square_fermi_speed_1e6_m_per_s": 0.22, "states_of_both_spins_at_fermi_level_per_eV_per_atom": 0.71, "electron_phonon_coupling_lambda": 0.51, "transport_electron_phonon_coupling": 0.53, "phonon_energy_below_which_half_of_the_transport_coupling_lies_meV": 17, "phonon_energy_below_which_half_of_the_resistivity_at_77K_lies_meV": 15}, "ground_state": {"method": "r²SCAN", "program": "dft", "energy_above_hull_meV_per_atom": 29, "magnetic_order": "none"}, "notes_on_the_results": {"notes": ["The density of states is averaged over much less than 0.1 eV, and a mean over that range differs from it.", "In μΩ cm, the resistivity is 1207 times the transport coupling, λ_tr, over the square of the plasma energy in eV, times 0.96 for how fully 300 K excites the phonons, and times 0.86 for the rest: the current favours the states that scatter least, and the bands change within kT of the Fermi level. The rise with temperature and the value at 77 K are by Ziman's formula, which at 77 K lay 10 to 80% above the full Boltzmann equation in our tests.", "The wire is a square one along c, the best of three directions at right angles, whose walls scatter every electron diffusely. Wires in other directions may differ: in our two tests on cubic metals, they gave up to 7% more in NiAl, and about twice as much in ReO₃.", "The mean free path isn't scaled to the converged plasma energy, and its convergence with the mesh for the Fermi surface wasn't checked. With an eighth of the points on the mesh for the Fermi surface, the resistivity comes out 9% lower, and changes by up to 10% along single directions, and the wire's differs by 1%. That is usually mostly the coarser mesh's own error, and no error bar. The full mesh's density of states is within 3% of the converged one. The phonons' own mesh wasn't refined. At q = (0.5, 0, 0.5) in the reciprocal axes of the cell that is given, where a distortion would double the primitive cell, the phonons are merely interpolated, so an instability there could be missed.", "The Fermi level lies on a narrow peak, where the density of states is 35% above its mean over about 0.2 eV either way. The smeared phonons don't feel that peak, and scattering would wash it out, so λ may be too high. Spin–orbit coupling is left out, which may matter with Ir."]}, "run_times": {"this_property": ["r²SCAN single point, 2 runs (8 atoms): 5 s (75 k-points) and 10 s (800 k-points) on 4 vCPUs (AMD EPYC).", "r²SCAN relaxation (8 atoms, 7×7×7 k-mesh, 3 steps): 9 s on 4 vCPUs (AMD EPYC).", "r²SCAN DFPT electron–phonon coupling with its ground state, Boltzmann resistivity and Eliashberg equations (8 atoms, 432 k-points, 16-point q-mesh, 8,192-point fine k- and q-mesh): 91 min on 60 vCPUs (Intel Xeon).", "Together these used 91 vCPU-hours."]}}